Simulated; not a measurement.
{"formula": "MgGeSe2", "space_group": "P-3m1", "property": "elastic stiffness", "method": {"name": "r²SCAN, from the stresses under strains of about 1% with the atoms relaxed, at 0 K", "program": "dft", "known_error": "In our tests of r²SCAN on semiconductors and insulators without moments, the bulk modulus was typically 6% from the measured one (167 crystals), and the shear modulus 4%, mostly too high (57)."}, "notes": ["The constants are the independent ones, in Voigt's notation, with x along a and y in the plane of a and b.", "The first three moduli are a polycrystal's, as Hill's means of Reuss's and Voigt's bounds, and they give the sound speeds and the Debye temperature. The hydrostatic bulk modulus is a single crystal's, in the limit of zero pressure. The minimum conductivity is Cahill's estimate of what vibrations alone would carry in the same solid fully disordered, at high temperature, and isn't the crystal's.", "An elastically stable crystal can still have unstable vibrations.", "The remaining notes are on the crystal's structure and ground state.", "The gap in r²SCAN is typically 20 to 30% too narrow, by our tests."], "values": {"bulk_modulus_GPa": 63.5, "shear_modulus_GPa": 37.6, "young_modulus_GPa": 94.2, "poisson_ratio": 0.25, "elastically_stable": true, "elastic_constants_GPa": {"C11": 110, "C12": 39.6, "C13": 37.4, "C33": 125, "C44": 41.8, "C14": 10.7}, "density_g_per_cm3": 4.82, "hydrostatic_bulk_modulus_GPa": 63.4, "bulk_modulus_bounds_GPa": [63.4, 63.6], "shear_modulus_bounds_GPa": [36.2, 39.0], "universal_anisotropy_index": 0.39, "bulk_over_shear_modulus": 1.69, "young_moduli_along_x_y_z_GPa": [85.4, 85.4, 106], "linear_compressibilities_along_x_y_z_per_TPa": [5.53, 5.53, 4.7], "longitudinal_sound_speed_km_per_s": 4.86, "transverse_sound_speed_km_per_s": 2.79, "mean_sound_speed_km_per_s": 3.1, "debye_temperature_K": 330, "minimum_lattice_thermal_conductivity_W_per_m_K": 0.74}, "structure": {"cell": {"a": 3.927, "c": 6.58}, "sites": [["Mg", "1a", 0, 0, 0], ["Ge", "1b", 0, 0, 0.5], ["Se", "2d", "1/3", "2/3", 0.238]], "relaxed_in": "r²SCAN", "starting_structure": "a calculated one from the Alexandria database"}, "ground_state": {"method": "r²SCAN", "program": "dft", "energy_above_hull_meV_per_atom": 142, "magnetic_order": "none"}, "run_times": {"this_property": ["r²SCAN relaxation in a fixed cell for the elastic constants, 4 runs (4 atoms, 243 k-points): from 14 s (2 steps) to 16 s (3 steps) on 4 vCPUs (Intel Xeon), summing to 58 s."]}}